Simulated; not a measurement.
{"formula": "La6SbP2Te3", "space_group": "C2/m", "property": "surface energy and work function", "of": {"face": "(2 0 -1)", "termination": "half a plane of Te, with 3 La at 2.10 Å beneath it as cut"}, "method": {"name": "r²SCAN+rVV10 on a slab", "program": "dft", "known_error": "In our r²SCAN tests, work functions were 0.2 eV too low on average and up to 0.7 (37 faces of 16 crystals), and five elements' mean surface energies within 21% of measurement; compounds' are untested."}, "notes": ["The surface stress is rough: in our test on one face of a metal, it went from 0.8 to 1.9 N/m with the mesh and the thickness.", "The cut leaves half of one plane on each side, and a face that ends in a whole plane can have very different values.", "The cut breaks 17.5 La–Te (3.20 to 3.34 Å) bonds per nm², for the two new faces together.", "The slab is bare and stoichiometric. A learned potential (PET-OMat) chose its cut and starting positions, from which r²SCAN+rVV10 relaxed it. A reconstruction may have been missed, and no other thickness was tried.", "The values leave out spin–orbit coupling."], "values": {"surface_energy_J_per_m2": 1.11, "work_function_eV": 4.39, "tensile_surface_stress_averaged_over_directions_N_per_m": -0.1, "outer_atoms_move_out_from_slab_middle_A": {"Te": {"least": -0.19, "greatest": 0.04}}}, "structure": {"cell": {"a": 19.641, "b": 4.435, "c": 9.053, "beta": 104.54}, "sites": [["La", "4i", 0.1684, 0, 0.1115], ["La", "4i", 0.1749, 0, 0.566], ["La", "4i", 0.488, 0, 0.7468], ["Sb", "2a", 0, 0, 0], ["P", "4i", 0.3313, 0, 0.6641], ["Te", "2c", 0, 0, 0.5], ["Te", "4i", 0.3374, 0, 0.1667]], "relaxed_in": "r²SCAN+rVV10", "starting_structure": "a calculated one from the Alexandria database", "slab": {"atoms": 48, "thickness_A": 14.9, "surface_cell": {"a": 8.87, "b": 11.78, "gamma": 79.1}}}, "ground_state": {"method": "r²SCAN+rVV10", "program": "dft", "energy_above_hull_meV_per_atom": 13, "magnetic_order": "none"}, "run_times": {"this_property": ["The learned potential PET-OMat, first guess at the structure, which DFT may not use (12 atoms): 7 s on 4 vCPUs (Intel Xeon).", "The learned potential PET-OMat, screening and relaxations of candidate slabs, 3 runs (at most 112 atoms): from 45 s (1 face) to 3.7 min (16 faces) on 16 vCPUs (AMD EPYC), summing to 5.8 min.", "r²SCAN+rVV10 relaxation in a fixed cell, 4 runs (cell with vacuum): from 70 s (24 atoms, 36 k-points, 4 steps) to 3.1 min (48 atoms, 20 k-points, 4 steps) on 16 vCPUs, summing to 7.6 min.", "r²SCAN+rVV10 single point, 8 runs: from 75 s (12 atoms, 546 k-points) to 3.0 min (48 atoms, 42 k-points, cell with vacuum) on 16 vCPUs (Intel Xeon), summing to 15 min.", "Together these used 7.6 vCPU-hours.", "These runs were for 4 cuts of its faces together."]}}